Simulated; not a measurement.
{"title": "On MgF₂(110), one Mg atom takes 1 THF", "sort": "ligand addition", "process": "A model of a step in thermal atomic layer etching. Materials and reagents are varied systematically, so this pair needn't be a known or workable etch.", "surface": "MgF₂(110). The reacting atom is one of the top Mg atoms, chosen for its low coordination. It starts with 5 F as neighbours, of which no F is terminal.", "notation": "Each energy is that of its equation's right side less the left, so it's negative where energy is released. What isn't in square brackets is a gas. THF is tetrahydrofuran.", "series": [{"series": "On fluorides and fluorinated surfaces, a metal atom takes 1 THF", "what_changes": "the surface", "here": "MgF₂(110)"}, {"series": "On MgF₂(110), one Mg atom takes 1 of a neutral base", "what_changes": "the ligand", "here": "THF"}, {"series": "On MgF₂(110), one Mg atom takes one THF after another", "what_changes": "their number", "here": 1}], "method": {"slab": "The slab was cut from the crystal, at r²SCAN+rVV10's lattice, as a stoichiometric and nonpolar one whose ending the learned potential PET-MAD chose. Both its sides were relaxed in r²SCAN+rVV10 before its lowest atoms were held. For this record DFT relaxed all but the 40 held atoms of the slab's 144 (Mg₄₈F₉₆), in a periodic cell of 13.02 by 13.78 Å at 62° (1.58 nm²) that is 30 Å high.", "dft": "Plane-wave PAW DFT in our DFT code, with a cutoff of 570 eV (around which the plane waves fade out), the Γ point alone, Gaussian smearing of 0.02 eV and a dipole correction. Each gas is one molecule in a box, at the same cutoff. Structures were converged on r²SCAN+rVV10's own forces, to 0.03 eV/Å unless a doubt says otherwise, by our optimiser, in which a learned potential only chooses the next point. Each energy is then a single point with a search for lower electronic states, magnetic ones included. The values in HSE06-D3(BJ), rev-vdW-DF2, RPBE and ωB97M-V are such single points on r²SCAN+rVV10's structures, and not those methods' own minima or saddles. RPBE has no dispersion term, so can put a state that dispersion binds, as it does a large adsorbed molecule, far too high.", "search": "Each changed surface was searched with the potential PET-MAD-S 1.6, learned from r²SCAN without spin, with D3(BJ) added, in 144 to 528 relaxations from random starts, short hot dynamics, ligands placed anew and hops of anions. Only forms in which every ligand is whole and bonded to the reacting atom, and no other metal atom has moved by over 1.6 Å, were counted. Those counts include a deeper search, from new starts and with more moves of anions, for the surface without its Mg atom and 2 F. The vacancy was also searched without the limit on moves. Molecules' shapes and spins were searched with the learned potential OrbMol-v2. DFT relaxed the lowest one or few of each, and its own lowest is given. A lower form may exist.", "crystal": "The bulk crystal is MgF₂ in the space group P4_2/mnm, relaxed in r²SCAN+rVV10, with a 5×5×7 mesh of k-points."}, "known_errors": ["This sort of step hasn't been checked against measurements on surfaces.", "A search with twice the effort and another seed led DFT to a form of one of the changed surfaces over 0.1 eV lower in 11 of 46 repeated cases (by up to 1.33 eV). Those repeats were made without any deeper search. On halides, slabs with 1.5 to 2.1 times the atoms changed 12 cases' energies by 0.076 eV on average (2.1% of their mean size), and by at most 0.22. VASP, on the same structures and where it found the same total moments, changed 26 cases' energies by 0.035 eV on average (1.3% of their mean size), and by at most 0.18. A finer k-mesh changed 24 cases' energies by 0.007 eV on average (0.2% of their mean size), and by at most 0.08.", "With two or more ligands on the atom, one search alone can miss a far lower form. ", "Molecules and crystals passed our check of the changes between like cases, against measured or tabulated enthalpies, which include the vibrations that these energies lack. r²SCAN+rVV10's mean errors, with their shares of the enthalpies' mean size, were 0.17 eV (5%) for 19 sublimations of halides, 0.10 eV (9%) for 13 gaseous dimers and adducts, 0.31 eV (33%) for 9 gas reactions that each exchange two to four F for Cl (half of it from InF₃ alone) and 0.33 eV (35%) for 4 reactions that form gaseous acetylacetonates. In the first two groups its values mostly lie above the enthalpies. On r²SCAN+rVV10's structures the four shares were 4, 8, 50 and 52% in HSE06-D3(BJ); 11, 10, 39 and 46% in rev-vdW-DF2; 43, 42, 41 and 53% in RPBE; 4, 5, 35 and 24% in ωB97M-V.", "Energies are electronic ones, extrapolated to no smearing, with no zero-point, thermal or entropy terms and no spin–orbit coupling. They hold for this slab and coverage, and the slab's size wasn't varied for this case.", "These are differences between minima. No barrier was calculated, nor any decomposition of the ligands, and each gas is the one written molecule, though some would condense or form larger ones."], "values": [{"quantity": "energy to take up the last ligand", "definition": "[the starting surface] + THF → [the surface with 1 THF on its Mg atom]", "eV": {"r²SCAN+rVV10": -1.43, "HSE06-D3(BJ)": -1.39, "rev-vdW-DF2": -1.25, "RPBE": -0.45, "ωB97M-V": -1.43}, "agreement": "The 4 methods with dispersion agree on the sign, and span 0.18 eV, or 13% of r²SCAN+rVV10's value. RPBE, without dispersion, has the same sign as r²SCAN+rVV10."}, {"quantity": "energy for the atom to leave with its ligands", "definition": "[the surface with 1 THF on its Mg atom] → [the surface without its Mg atom and 2 F] + MgF₂(THF)", "eV": {"r²SCAN+rVV10": 6.31, "HSE06-D3(BJ)": 6.06, "rev-vdW-DF2": 5.48, "RPBE": 3.86, "ωB97M-V": 6.09}, "agreement": "The 4 methods with dispersion agree on the sign, and span 0.83 eV, or 13% of r²SCAN+rVV10's value. RPBE, without dispersion, has the same sign as r²SCAN+rVV10."}, {"quantity": "energy for the atom to leave as its plain halide", "definition": "[the starting surface] → [the surface without its Mg atom and 2 F] + MgF₂", "eV": {"r²SCAN+rVV10": 6.21, "HSE06-D3(BJ)": 5.95, "rev-vdW-DF2": 5.42, "RPBE": 4.37, "ωB97M-V": 5.95}, "agreement": "The 4 methods with dispersion agree on the sign, and span 0.79 eV, or 13% of r²SCAN+rVV10's value. RPBE, without dispersion, has the same sign as r²SCAN+rVV10."}, {"quantity": "energy of the whole removal from this site", "definition": "[the starting surface] + THF → [the surface without its Mg atom and 2 F] + MgF₂(THF)", "eV": {"r²SCAN+rVV10": 4.88, "HSE06-D3(BJ)": 4.67, "rev-vdW-DF2": 4.23, "RPBE": 3.41, "ωB97M-V": 4.66}, "agreement": "The 4 methods with dispersion agree on the sign, and span 0.65 eV, or 13% of r²SCAN+rVV10's value. RPBE, without dispersion, has the same sign as r²SCAN+rVV10."}, {"quantity": "energy of the vacancy's healing", "definition": "[the surface without its Mg atom and 2 F] → [the surface without its Mg atom and 2 F, with its other metal atoms free to change sites]", "eV": {"HSE06-D3(BJ)": -0.99, "rev-vdW-DF2": -1.0, "RPBE": -0.99, "ωB97M-V": -1.03}}, {"quantity": "energy of the whole removal from the bulk crystal", "definition": "[one Mg atom's share of the bulk crystal] + THF → MgF₂(THF)", "eV": {"r²SCAN+rVV10": 3.04, "HSE06-D3(BJ)": 2.95, "rev-vdW-DF2": 2.62, "RPBE": 2.07, "ωB97M-V": 2.89}, "agreement": "The 4 methods with dispersion agree on the sign, and span 0.42 eV, or 14% of r²SCAN+rVV10's value. RPBE, without dispersion, has the same sign as r²SCAN+rVV10."}], "notes": ["The energies of leaving and removal are to the vacancy at the atom's own site. Adding the energy of healing gives them once its neighbours have moved."], "states": {"about": "All of these are r²SCAN+rVV10's, unless a key names another method. An atom's number is its place in the cell, and a bonded neighbour is any atom within about 1.3 times the sum of the covalent radii. A slab's gap and edges are those of the whole thin slab at its k-points, surface states and underside included, so they aren't the material's own. Where a molecule has no bound empty level, its LUMO is a state of its box. The dipole is the whole cell's, and is positive where its positive end is on top. Numbers differ from state to state. Positions are those of the reacting atom, its ligands and their bonded neighbours, or of the atoms around a vacancy, with the vacuum along +z.", "each": [{"state": "the starting surface", "formula": "Mg₄₈F₉₆", "bonded_neighbours_Å": {"Mg47": "F111 1.91, F96 1.96, F128 1.96, F121 1.96, F118 1.96"}, "bonds_that_tie_it_to_the_surface_Å": {"Mg47": [1.91, 1.96, 1.96, 1.96, 1.96]}, "bader_charges_e": {"Mg47": 1.8}, "gap_eV": {"r²SCAN+rVV10": 6.8, "HSE06-D3(BJ)": 8.13}, "band_edges_from_the_vacuum_eV": {"r²SCAN+rVV10": {"highest_filled": -9.19, "lowest_empty": -2.39}, "HSE06-D3(BJ)": {"highest_filled": -10.33, "lowest_empty": -2.2}}, "dipole_e_Å": 0.01, "positions_Å": "Mg47 3.25 3.04 13.72; F96 2.03 4.55 13.90; F111 3.25 3.04 11.81; F118 4.48 1.52 13.90; F121 4.49 4.55 13.90; F128 2.03 1.52 13.91"}, {"state": "the surface with 1 THF on its Mg atom", "formula": "Mg₄₈C₄H₈OF₉₆", "other_starts_relaxed_by_dft_lie_higher_by_eV": [0.04, 0.04], "bonded_neighbours_Å": {"Mg47": "F128 1.99, F96 1.99, F121 2.00, F118 2.01, F111 2.02, O145 2.06"}, "bonds_that_tie_it_to_the_surface_Å": {"Mg47": [1.99, 1.99, 2.0, 2.01, 2.02]}, "ligands'_bonds_to_metal_atoms_Å": ["THF: O145–Mg47 2.06"], "rise_from_its_starting_place_Å": 0.17, "bader_charges_e": {"Mg47": 1.79, "O145": -1.16, "sum over the ligands": 0.02}, "gap_eV": {"r²SCAN+rVV10": 5.58, "HSE06-D3(BJ)": 6.65}, "band_edges_from_the_vacuum_eV": {"r²SCAN+rVV10": {"highest_filled": -7.31, "lowest_empty": -1.73}, "HSE06-D3(BJ)": {"highest_filled": -8.19, "lowest_empty": -1.54}}, "dipole_e_Å": 0.59, "positions_Å": "Mg47 3.23 3.04 13.89; F96 2.00 4.60 13.81; F111 3.26 3.04 11.88; F118 4.49 1.48 13.86; F121 4.49 4.58 13.88; F128 2.00 1.47 13.79; O145 3.15 3.01 15.96; C146 4.13 3.58 16.87; C147 4.71 2.39 17.64; C148 3.66 1.27 17.43; C149 2.50 1.99 16.75; H150 4.86 4.13 16.29; H151 3.58 4.27 17.53; H152 5.67 2.11 17.22; H153 4.84 2.64 18.69; H154 3.35 0.80 18.36; H155 4.07 0.50 16.78; H156 1.85 2.50 17.47; H157 1.88 1.38 16.11"}, {"state": "THF", "formula": "C₄H₈O", "bader_charges_e": {"O1": -1.09}}, {"state": "the surface without its Mg atom and 2 F", "formula": "Mg₄₇F₉₄", "other_starts_relaxed_by_dft_lie_higher_by_eV": [0.09, 0.3], "bonded_neighbours_Å": {"F109": "Mg31 1.88, Mg29 1.89", "F94": "Mg47 1.87, Mg22 1.88", "F116": "Mg46 1.85, Mg34 1.88", "F125": "Mg20 1.86, Mg46 1.88", "Mg47": "F94 1.87, F131 1.89, F112 1.94, F97 2.03, F121 2.07", "Mg36": "F130 1.87, F131 1.88, F117 1.92, F119 2.04, F118 2.06", "Mg22": "F94 1.88, F127 1.89, F96 1.94, F126 1.98, F95 2.09", "Mg20": "F125 1.86, F133 1.90, F124 1.94, F126 1.99, F93 2.02"}, "gap_eV": {"r²SCAN+rVV10": 6.23, "HSE06-D3(BJ)": 7.53}, "dipole_e_Å": 0.28, "positions_Å": "Mg20 -0.02 1.34 13.72; Mg22 0.05 4.73 13.71; Mg36 6.48 4.38 13.76; Mg47 3.29 5.99 13.79; F94 1.91 4.73 13.98; F109 3.29 3.06 11.81; F116 4.62 1.34 13.96; F125 1.82 1.34 13.99"}, {"state": "MgF₂(THF)", "formula": "MgC₄H₈OF₂", "bonded_neighbours_Å": {"Mg1": "F3 1.77, F2 1.77, O4 1.99"}, "bader_charges_e": {"Mg1": 1.77, "F2": -0.9, "F3": -0.9, "O4": -1.18}, "homo_lumo_gap_eV": {"r²SCAN+rVV10": 6.88, "HSE06-D3(BJ)": 7.79}, "positions_Å": "Mg1 7.72 7.65 8.81; F2 8.55 6.15 8.37; F3 6.27 8.63 9.07; O4 9.19 9.00 8.87; C5 9.00 10.43 8.86; C6 9.68 10.89 7.57; C7 10.71 9.78 7.26; C8 10.53 8.77 8.39; H9 7.92 10.61 8.91; H10 9.49 10.84 9.75; H11 8.95 10.97 6.76; H12 10.14 11.87 7.70; H13 11.73 10.16 7.24; H14 10.51 9.32 6.30; H15 11.22 8.96 9.22; H16 10.59 7.72 8.09"}, {"state": "MgF₂", "formula": "MgF₂", "bonded_neighbours_Å": {"Mg1": "F3 1.74, F2 1.74"}, "bader_charges_e": {"Mg1": 1.78, "F3": -0.89}}, {"state": "the surface without its Mg atom and 2 F, with its other metal atoms free to change sites", "formula": "Mg₄₇F₉₄", "bonded_neighbours_Å": {"Mg22": "F95 1.91, F110 1.92, F120 1.97, F117 1.98, F127 1.99", "F110": "Mg22 1.92, Mg29 1.98, Mg31 1.99", "F117": "Mg46 1.95, Mg22 1.98, Mg34 2.05", "F95": "Mg22 1.91, Mg47 1.91", "F127": "Mg46 1.99, Mg22 1.99, Mg20 2.01", "F120": "Mg22 1.97, Mg47 1.97, Mg36 1.98", "Mg20": "F94 1.87, F133 1.90, F126 1.96, F93 2.01, F127 2.01", "Mg24": "F97 1.87, F128 1.90, F100 1.96, F99 2.01, F98 2.01"}, "gap_eV": {"r²SCAN+rVV10": 6.66, "HSE06-D3(BJ)": 7.96}, "dipole_e_Å": 0.46}]}, "run_times": ["r²SCAN+rVV10 relaxation in our DFT code, with the learned potential PET-MAD choosing the steps, 8 runs (141 to 157 atoms): 34 to 99 s each on 16 vCPUs (AMD EPYC).", "r²SCAN+rVV10 single point in our DFT code, with a search for lower electronic states, 8 runs (141 to 157 atoms): 56 to 119 s each on 16 vCPUs (AMD EPYC).", "search for low forms with the learned potential PET-MAD and D3(BJ), 5 runs (141 to 157 atoms): 1,935 to 3,923 s each on 16 vCPUs (AMD EPYC, Intel Xeon).", "search for low forms with the learned potential PET-MAD and D3(BJ) (144 atoms): 3,133 s on 32 vCPUs (AMD EPYC).", "rev-vdW-DF2 single point in our DFT code, with a search for lower electronic states, 4 runs (141 to 157 atoms): 37 to 107 s each on 16 vCPUs (AMD EPYC, Intel Xeon 6975P-C).", "RPBE single point in our DFT code, with a search for lower electronic states, 4 runs (141 to 157 atoms): 31 to 102 s each on 16 vCPUs (AMD EPYC, AMD EPYC 9755).", "HSE06-D3(BJ) single point in our DFT code, with a search for lower electronic states (144 atoms): 17 s on one H100.", "ωB97M-V single point in our DFT code, with a search for lower electronic states, 3 runs (141 to 144 atoms): 32 to 34 s each on one H200.", "HSE06-D3(BJ) single point in our DFT code, with a search for lower electronic states (157 atoms): 1,107 s on 16 vCPUs (Intel Xeon).", "ωB97M-V single point in our DFT code, with a search for lower electronic states (157 atoms): 1,087 s on 16 vCPUs (AMD EPYC).", "search for a molecule's low forms with the learned potential OrbMol-v2, 3 runs (3 to 16 atoms): 19 to 26 s each on 8 vCPUs (AMD EPYC, Intel Xeon).", "r²SCAN+rVV10 relaxation of a molecule in our DFT code, with the learned potential OrbMol-v2 choosing the steps, 3 runs (3 to 16 atoms): 16 to 44 s each on 16 vCPUs (AMD EPYC, Intel Xeon).", "r²SCAN+rVV10 single point of a molecule in our DFT code, with a search for lower electronic states, 3 runs (3 to 16 atoms): 31 to 97 s each on 8 vCPUs (AMD EPYC).", "rev-vdW-DF2 single point of a molecule in our DFT code, with a search for lower electronic states, 3 runs (3 to 16 atoms): 17 to 74 s each on 8 vCPUs (AMD EPYC).", "RPBE single point of a molecule in our DFT code, with a search for lower electronic states, 3 runs (3 to 16 atoms): 12 to 39 s each on 8 vCPUs (AMD EPYC).", "HSE06-D3(BJ) single point of a molecule in our DFT code, with a search for lower electronic states, 2 runs (3 to 13 atoms): 21 to 38 s each on 8 vCPUs (AMD EPYC).", "a run of our DFT code that needed more memory (13 atoms): 41 s on 8 vCPUs (AMD EPYC).", "ωB97M-V single point of a molecule in our DFT code, with a search for lower electronic states (13 atoms): 18 s on one H200.", "HSE06-D3(BJ) single point in our DFT code, with a search for lower electronic states, 2 runs (141 atoms): 14 to 17 s each on one H200.", "HSE06-D3(BJ) single point of a molecule in our DFT code, with a search for lower electronic states (16 atoms): 76 s on 16 vCPUs (AMD EPYC 9755).", "ωB97M-V single point of a molecule in our DFT code, with a search for lower electronic states (16 atoms): 105 s on 16 vCPUs (AMD EPYC).", "ωB97M-V single point of a molecule in our DFT code, with a search for lower electronic states (3 atoms): 62 s on 8 vCPUs (AMD EPYC).", "r²SCAN+rVV10 single point of the bulk crystal in our DFT code, with a search for lower electronic states (6 atoms): 4 s on 16 vCPUs (AMD EPYC).", "rev-vdW-DF2 single point of the bulk crystal in our DFT code, with a search for lower electronic states (6 atoms): 4 s on 16 vCPUs (AMD EPYC).", "RPBE single point of the bulk crystal in our DFT code, with a search for lower electronic states (6 atoms): 3 s on 16 vCPUs (AMD EPYC).", "HSE06-D3(BJ) single point of the bulk crystal in our DFT code, with a search for lower electronic states (6 atoms): 53 s on 16 vCPUs (AMD EPYC).", "ωB97M-V single point of the bulk crystal in our DFT code, with a search for lower electronic states (6 atoms): 18 s on one H200."]}